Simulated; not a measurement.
{"formula": "CaCoZnP", "space_group": "P4/nmm", "property": "orbital make-up of the electronic states", "method": {"name": "r²SCAN, with Löwdin's projections of the states", "program": "our DFT code", "known_error": "In our tests on 61 crystals, our DFT code and VASP agreed within 0.05 eV on a centre and 1 point on a share nine times in ten, but another choice of orbitals often changes a share by 10 to 60% of itself, and typically moves a centre by 0.1 eV, or by 0.3 for an early metal's d and 0.7 for a metal's p."}, "notes": ["Our DFT code projects the states on free atoms' orbitals, made orthogonal by Löwdin's method, and our own script averages over energy, so counts and shares are approximate.", "A shell's centre is the mean energy of the middle 80% of its filled states, over all its element's atoms, and its marks are the means around their 10% and 90% points. Its count includes its share of the bonds, so a formally empty shell has one too.", "In our tests against measurement (in arXiv:1505.05245 and arXiv:2007.11150), r²SCAN put the d states of Zn and Cd 1.6 to 3.2 eV too high.", "Energies are from the Fermi level, and states are counted down to −12 eV, or −17 for Zn 3d and P 3p. A shell may have gaps between its marks, so its centre is a mean and needn't be a level. Weight in a distant band can pull a mark far out, and the centre too.", "Densities of states are of both spins, and are converged to about 5%, except beside narrow peaks and in dips. Those at the Fermi level are averaged over about 0.1 eV, so beside a steep edge they take in its tail.", "The rest of the states lies in shells that aren't named, such as most elements' outer s, or in no orbital, as between the atoms. Most metals' empty p shells aren't projected on, so their neighbours' counts and shares take in part of that weight.", "The empty d shell of Ca is projected on for the shares, and not for the counts.", "The d shell of Ca is wide enough to take in part of the neighbours' states, so its weight at the Fermi level can be too high.", "The remaining notes are on the crystal's structure and ground state.", "r²SCAN puts the magnetic metals Cr, Fe and Co too low in energy beside many of their compounds, so one that has been made can seem unstable, most of all where that element is among its competing phases.", "r²SCAN can give a metal moments that are too large, or that the real one lacks, and can choose the wrong order."], "caution": "The crystal's structure or ground state is in some doubt; see the notes after the results.", "structure": {"origin_choice": 2, "cell": {"a": 3.723, "c": 10.511}, "sites": [["Ca", "2c", 0.25, 0.25, 0.2403], ["Co", "2a", 0.75, 0.25, 0], ["Zn", "2b", 0.75, 0.25, 0.5], ["P", "2c", 0.25, 0.25, 0.8886]], "relaxed_in": "r²SCAN", "starting_structure": "a calculated one from the Alexandria database"}, "values": {"filled_shells": {"Co 3d": {"electrons_per_atom": 8.0, "centre_eV": -2.35, "lower_mark_eV": -4.8, "upper_mark_eV": -0.8}, "Zn 3d": {"electrons_per_atom": 10.0, "centre_eV": -7.38, "lower_mark_eV": -7.8, "upper_mark_eV": -7.0}, "P 3p": {"electrons_per_atom": 4.1, "centre_eV": -4.46, "lower_mark_eV": -6.2, "upper_mark_eV": -1.6}}, "states_at_the_fermi_level_per_eV_per_atom": 0.44, "mean_states_per_eV_per_atom_in_ranges_from_the_fermi_level": {"−1.5 to 0 eV": 0.63, "−0.3 to 0 eV": 0.45, "0 to 0.3 eV": 0.49, "0 to 1.5 eV": 0.59}, "shares_at_the_fermi_level_percent": {"Co 3d": 37, "Ca 3d": 20, "P 3p": 17, "the rest": 27}, "states_at_the_fermi_level_per_eV_per_atom_of_its_element": {"Ca 3d": 0.34, "Co 3d": 0.65, "Zn 3d": 0.006, "P 3p": 0.29}}, "ground_state": {"method": "r²SCAN", "program": "our DFT code", "energy_above_hull_meV_per_atom": 140, "magnetic_order": "ferromagnetic", "kind_of_order_is_decided_in_this_method": false}, "notes_on_the_results": {"notes": ["Within 1.5 eV of the Fermi level the density of states, per eV and atom and averaged over about 0.1 eV, is highest (1.12) at the lower end of that range. Within 1.5 eV of the Fermi level it is lowest (0.43) at the upper end of that range.", "The remaining notes are on the crystal's structure and ground state.", "The magnetic order is undecided, since the lowest states are too close to rank with confidence."]}, "run_times": {"this_property": ["Our DFT code, r²SCAN single point with density of states, 2 runs (8 atoms, 400 k-points, 2,268-point k-mesh for the density of states, spin-polarised): 35 to 37 s each on 16 vCPUs (AMD EPYC).", "Of these, the runs added for the analysis of the shells (methods run: r²SCAN) used 9.3 vCPU-minutes.", "Of these, the runs added for the analysis of the Fermi level (methods run: r²SCAN) used 9.9 vCPU-minutes.", "A calculation may also rest on runs that weren't added for it."]}}